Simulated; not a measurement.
{"formula": "Ba3Ga2Sn4", "space_group": "C2/m", "property": "electric field gradients and quadrupole couplings", "method": {"name": "r²SCAN", "program": "dft", "known_error": "In our tests on 74 crystals, 83 quadrupole couplings of various elements lay typically 10% from the measured ones, and within 25% four times in five, though small ones can be far off."}, "notes": ["The gradients are for atoms at rest. Vzz is the tensor's principal value of largest size. A coupling is the size of eQVzz/h, for the isotope's tabulated quadrupole moment Q (Stone, IAEA, INDC(NDS)-0833, 2021). A site's number counts its element's sites in the structure's order.", "Spin–orbit coupling is left out, which can move the gradients at and beside Sn. In our tests it moved some heavy elements' by next to nothing, and Bi's in Bi₂Se₃ by over half.", "At Ba1, Ba2, Sn1 and Sn2, a coarser mesh of k-points may change the gradient by up to a quarter, or by 0.04 × 10²¹ V/m² where it is small."], "caution": "Some of these results are doubtful; see the notes after them.", "structure": {"cell": {"a": 13.557, "b": 4.668, "c": 9.726, "beta": 108.8}, "sites": [["Ba", "2a", 0, 0, 0], ["Ba", "4i", 0.3862, 0, 0.3223], ["Ga", "4i", 0.2923, 0, 0.657], ["Sn", "4i", 0.1139, 0, 0.3924], ["Sn", "4i", 0.294, 0, 0.9466]], "relaxed_in": "r²SCAN", "starting_structure": "a calculated one from the Alexandria database"}, "values": {"sites": {"Ba1": {"Vzz_1e21_V_per_m2": 5.86, "asymmetry": 0.56, "isotope": "137Ba", "quadrupole_coupling_size_MHz": 33.5, "highest_NQR_line_MHz": 17.6}, "Ba2": {"Vzz_1e21_V_per_m2": 5.26, "asymmetry": 0.93, "isotope": "137Ba", "quadrupole_coupling_size_MHz": 30.0, "highest_NQR_line_MHz": 17.0}, "Ga": {"Vzz_1e21_V_per_m2": -3.42, "asymmetry": 0.99, "isotope": "69Ga", "quadrupole_coupling_size_MHz": 14.1, "highest_NQR_line_MHz": 8.14}, "Sn1": {"Vzz_1e21_V_per_m2": -6.06, "asymmetry": 0.58}, "Sn2": {"Vzz_1e21_V_per_m2": -16.7, "asymmetry": 0.22}}}, "ground_state": {"method": "r²SCAN", "program": "dft", "energy_above_hull_meV_per_atom": 28, "magnetic_order": "none"}, "notes_on_the_results": {"notes": ["By Löwdin's projections, Ga's p orbital along the axis of Vzz holds 0.73 electrons, and the two across it 0.67 each on average. These counts move charge from anions to cations, so they compare only between sites with like neighbours, and to about 0.03 electron. In our tests an imbalance of under 0.2 electron followed the gradient poorly.", "Where the asymmetry is near 1, Vzz's sign and axis say little.", "The remaining notes are on the crystal's structure and ground state.", "Another structure of this formula, one from Alexandria in space group C2/m too but with its atoms arranged differently, lies 13 meV per atom below the crystal."]}, "run_times": {"this_property": ["r²SCAN single point with electric field gradients, 2 runs (9 atoms): 26 s (768 k-points) and 30 s (1,620 k-points) on 16 vCPUs.", "r²SCAN single point (9 atoms, 375 k-points): 23 s on 16 vCPUs (Intel Xeon).", "Together these used 21 vCPU-minutes."]}}